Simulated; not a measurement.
{"formula": "KNiPO4·H2O", "space_group": "Pmn2_1", "property": "infrared spectrum", "method": {"name": "r²SCAN+U (U = 2.4 eV on Ni), from the harmonic vibrations at Γ and the Born charges, with those charges from Berry phases, and with the electronic permittivity in HSE06", "program": "dft", "known_error": "In our tests of r²SCAN on 200 measured infrared and Raman lines of 41 crystals, half of the frequencies were within 1.6% and nine in ten within 7%, soft ones worst, but no intensity was compared with a measurement; none of those tests was on a magnet."}, "notes": ["In our tests HSE06's electronic permittivity was 5% below the measured one in MnO, and 7 to 25% below PBEsol+U's in four oxides.", "By symmetry, the optical modes are 12A2, seen in Raman spectra alone; and 17A1 + 11B1 + 17B2, seen in both Raman and infrared spectra.", "Only a few kinds of bond are examined in naming a mode's motion, so it may also stretch others.", "The magnetic order has less symmetry than the atoms, and the modes are averaged over its domains, so any splitting that it causes is left out.", "The lines are at their harmonic, transverse frequencies. Stability away from Γ wasn't calculated. Intensities are areas, averaged over directions and for a mole of the formula as it's written. A relative one has the largest as 100, and is null where symmetry forbids the line. Brackets give the direction of the field that is absorbed. Only the main shares of the kinetic energy are given.", "Harmonic stretches of bonds to H lie several per cent above the real ones.", "The remaining notes are on the crystal's structure and ground state.", "In our tests on oxides of divalent Mn or Ni, the gap in r²SCAN with a U was mostly too narrow, by up to 1.8 eV.", "r²SCAN+U can choose the wrong magnetic order, or give one to a crystal that really has none."], "caution": "Some of these results are doubtful; see the notes after them.", "structure": {"cell": {"a": 5.544, "b": 8.208, "c": 4.723}, "sites": [["K", "2a", 0, 0.0459, 0], ["Ni", "2a", 0, 0.4837, 0.1341], ["H", "4b", 0.1403, 0.308, 0.5515], ["P", "2a", 0, 0.7104, 0.5596], ["O", "2a", 0, 0.2911, 0.4296], ["O", "2a", 0, 0.6814, 0.8792], ["O", "2a", 0, 0.8916, 0.4966], ["O", "4b", 0.2221, 0.6243, 0.4155]], "relaxed_in": "r²SCAN+U (U = 2.4 eV on Ni)", "starting_structure": "a calculated one from the Materials Project"}, "values": {"infrared_active_lines": 45, "strongest_line_cm-1": 3543, "its_intensity_km_per_mol": 1061, "total_intensity_km_per_mol": 6266, "highest_polar_longitudinal_frequency_cm-1": 3570, "lines": [{"frequency_cm-1": 91, "symmetry": "B1 (∥ a)", "relative_intensity": 0, "raman_active": true, "kinetic_energy": "K 60%, O 27%"}, {"frequency_cm-1": 100, "symmetry": "A1 (∥ c)", "relative_intensity": 0, "raman_active": true, "kinetic_energy": "K 89%"}, {"frequency_cm-1": 115, "symmetry": "A2", "relative_intensity": null, "raman_active": true, "kinetic_energy": "K 56%, O 20%, H 16%"}, {"frequency_cm-1": 117, "symmetry": "A1 (∥ c)", "relative_intensity": 1, "raman_active": true, "kinetic_energy": "K 70%, O 18%"}, {"frequency_cm-1": 118, "symmetry": "B2 (∥ b)", "relative_intensity": 2, "raman_active": true, "kinetic_energy": "K 72%, O 18%"}, {"frequency_cm-1": 134, "symmetry": "B2 (∥ b)", "relative_intensity": 7, "raman_active": true, "kinetic_energy": "K 64%, O 18%"}, {"frequency_cm-1": 135, "symmetry": "B1 (∥ a)", "relative_intensity": 13, "raman_active": true, "kinetic_energy": "H 65%, O 25%", "motion": "turns H₂O groups"}, {"frequency_cm-1": 151, "symmetry": "A2", "relative_intensity": null, "raman_active": true, "kinetic_energy": "O 44%, H 37%"}, {"frequency_cm-1": 167, "symmetry": "A1 (∥ c)", "relative_intensity": 0, "raman_active": true, "kinetic_energy": "Ni 58%, O 32%"}, {"frequency_cm-1": 171, "symmetry": "A2", "relative_intensity": null, "raman_active": true, "kinetic_energy": "O 65%, H 19%"}, {"frequency_cm-1": 172, "symmetry": "B2 (∥ b)", "relative_intensity": 0, "raman_active": true, "kinetic_energy": "O 61%, Ni 16%"}, {"frequency_cm-1": 175, "symmetry": "A2", "relative_intensity": null, "raman_active": true, "kinetic_energy": "K 39%, Ni 21%, O 21%"}, {"frequency_cm-1": 184, "symmetry": "B2 (∥ b)", "relative_intensity": 0, "raman_active": true, "kinetic_energy": "Ni 32%, K 30%, O 23%"}, {"frequency_cm-1": 186, "symmetry": "B1 (∥ a)", "relative_intensity": 0, "raman_active": true, "kinetic_energy": "O 63%, H 18%"}, {"frequency_cm-1": 203, "symmetry": "A1 (∥ c)", "relative_intensity": 0, "raman_active": true, "kinetic_energy": "O 75%"}, {"frequency_cm-1": 217, "symmetry": "A2", "relative_intensity": null, "raman_active": true, "kinetic_energy": "O 48%, Ni 46%"}, {"frequency_cm-1": 225, "symmetry": "B1 (∥ a)", "relative_intensity": 9, "raman_active": true, "kinetic_energy": "O 51%, Ni 44%"}, {"frequency_cm-1": 232, "symmetry": "A1 (∥ c)", "relative_intensity": 10, "raman_active": true, "kinetic_energy": "O 81%"}, {"frequency_cm-1": 245, "symmetry": "B2 (∥ b)", "relative_intensity": 0, "raman_active": true, "kinetic_energy": "O 79%", "motion": "shifts H₂O groups"}, {"frequency_cm-1": 261, "symmetry": "A1 (∥ c)", "relative_intensity": 13, "raman_active": true, "kinetic_energy": "Ni 41%, O 40%, P 16%"}, {"frequency_cm-1": 263, "symmetry": "B2 (∥ b)", "relative_intensity": 0, "raman_active": true, "kinetic_energy": "O 91%", "motion": "turns PO₄ groups"}, {"frequency_cm-1": 270, "symmetry": "A2", "relative_intensity": null, "raman_active": true, "kinetic_energy": "O 81%"}, {"frequency_cm-1": 277, "symmetry": "A1 (∥ c)", "relative_intensity": 0, "raman_active": true, "kinetic_energy": "O 56%, Ni 29%"}, {"frequency_cm-1": 290, "symmetry": "B1 (∥ a)", "relative_intensity": 6, "raman_active": true, "kinetic_energy": "O 82%"}, {"frequency_cm-1": 306, "symmetry": "B2 (∥ b)", "relative_intensity": 2, "raman_active": true, "kinetic_energy": "O 47%, Ni 44%", "motion": "stretches Ni–O"}, {"frequency_cm-1": 320, "symmetry": "A1 (∥ c)", "relative_intensity": 0, "raman_active": true, "kinetic_energy": "O 71%, Ni 23%", "motion": "shifts H₂O groups"}, {"frequency_cm-1": 333, "symmetry": "A2", "relative_intensity": null, "raman_active": true, "kinetic_energy": "O 87%", "motion": "turns PO₄ groups"}, {"frequency_cm-1": 337, "symmetry": "B2 (∥ b)", "relative_intensity": 7, "raman_active": true, "kinetic_energy": "Ni 48%, O 44%", "motion": "stretches Ni–O"}, {"frequency_cm-1": 337, "symmetry": "B1 (∥ a)", "relative_intensity": 6, "raman_active": true, "kinetic_energy": "O 81%", "motion": "turns PO₄ groups"}, {"frequency_cm-1": 437, "symmetry": "A2", "relative_intensity": null, "raman_active": true, "kinetic_energy": "O 93%", "motion": "bends PO₄ groups"}, {"frequency_cm-1": 437, "symmetry": "B1 (∥ a)", "relative_intensity": 0, "raman_active": true, "kinetic_energy": "O 94%", "motion": "bends PO₄ groups"}, {"frequency_cm-1": 452, "symmetry": "A1 (∥ c)", "relative_intensity": 2, "raman_active": true, "kinetic_energy": "O 95%", "motion": "bends PO₄ groups"}, {"frequency_cm-1": 469, "symmetry": "B2 (∥ b)", "relative_intensity": 0, "raman_active": true, "kinetic_energy": "O 96%", "motion": "bends PO₄ groups"}, {"frequency_cm-1": 549, "symmetry": "A1 (∥ c)", "relative_intensity": 4, "raman_active": true, "kinetic_energy": "O 83%, P 16%", "motion": "bends PO₄ groups"}, {"frequency_cm-1": 554, "symmetry": "B2 (∥ b)", "relative_intensity": 8, "raman_active": true, "kinetic_energy": "O 80%, P 19%", "motion": "bends PO₄ groups"}, {"frequency_cm-1": 555, "symmetry": "A2", "relative_intensity": null, "raman_active": true, "kinetic_energy": "O 74%, P 23%", "motion": "bends PO₄ groups"}, {"frequency_cm-1": 555, "symmetry": "B1 (∥ a)", "relative_intensity": 9, "raman_active": true, "kinetic_energy": "O 73%, P 25%", "motion": "bends PO₄ groups"}, {"frequency_cm-1": 610, "symmetry": "A1 (∥ c)", "relative_intensity": 23, "raman_active": true, "kinetic_energy": "O 72%, P 28%", "motion": "bends PO₄ groups"}, {"frequency_cm-1": 626, "symmetry": "B2 (∥ b)", "relative_intensity": 3, "raman_active": true, "kinetic_energy": "O 70%, P 27%", "motion": "bends PO₄ groups"}, {"frequency_cm-1": 868, "symmetry": "A1 (∥ c)", "relative_intensity": 0, "raman_active": true, "kinetic_energy": "H 79%, O 18%", "motion": "turns H₂O groups"}, {"frequency_cm-1": 872, "symmetry": "B2 (∥ b)", "relative_intensity": 23, "raman_active": true, "kinetic_energy": "H 90%", "motion": "turns H₂O groups"}, {"frequency_cm-1": 878, "symmetry": "B1 (∥ a)", "relative_intensity": 14, "raman_active": true, "kinetic_energy": "H 76%, O 15%", "motion": "turns H₂O groups"}, {"frequency_cm-1": 879, "symmetry": "A2", "relative_intensity": null, "raman_active": true, "kinetic_energy": "H 78%", "motion": "turns H₂O groups"}, {"frequency_cm-1": 907, "symmetry": "B1 (∥ a)", "relative_intensity": 71, "raman_active": true, "kinetic_energy": "O 44%, P 32%, H 23%", "motion": "stretches P–O antisymmetrically"}, {"frequency_cm-1": 913, "symmetry": "B2 (∥ b)", "relative_intensity": 14, "raman_active": true, "kinetic_energy": "O 90%", "motion": "stretches P–O"}, {"frequency_cm-1": 919, "symmetry": "A1 (∥ c)", "relative_intensity": 9, "raman_active": true, "kinetic_energy": "O 84%", "motion": "stretches P–O"}, {"frequency_cm-1": 926, "symmetry": "A2", "relative_intensity": null, "raman_active": true, "kinetic_energy": "O 46%, P 33%, H 20%", "motion": "stretches P–O antisymmetrically"}, {"frequency_cm-1": 1028, "symmetry": "A1 (∥ c)", "relative_intensity": 77, "raman_active": true, "kinetic_energy": "O 66%, P 33%", "motion": "stretches P–O antisymmetrically"}, {"frequency_cm-1": 1038, "symmetry": "B2 (∥ b)", "relative_intensity": 6, "raman_active": true, "kinetic_energy": "O 66%, P 33%", "motion": "stretches P–O antisymmetrically"}, {"frequency_cm-1": 1101, "symmetry": "B2 (∥ b)", "relative_intensity": 57, "raman_active": true, "kinetic_energy": "O 57%, P 43%", "motion": "stretches P–O antisymmetrically"}, {"frequency_cm-1": 1152, "symmetry": "A1 (∥ c)", "relative_intensity": 5, "raman_active": true, "kinetic_energy": "O 54%, P 43%", "motion": "stretches P–O antisymmetrically"}, {"frequency_cm-1": 1560, "symmetry": "A1 (∥ c)", "relative_intensity": 32, "raman_active": true, "kinetic_energy": "H 91%", "motion": "bends H₂O groups"}, {"frequency_cm-1": 1567, "symmetry": "B2 (∥ b)", "relative_intensity": 0, "raman_active": true, "kinetic_energy": "H 90%", "motion": "bends H₂O groups"}, {"frequency_cm-1": 3515, "symmetry": "A1 (∥ c)", "relative_intensity": 52, "raman_active": true, "kinetic_energy": "H 96%", "motion": "stretches O–H symmetrically"}, {"frequency_cm-1": 3521, "symmetry": "B2 (∥ b)", "relative_intensity": 2, "raman_active": true, "kinetic_energy": "H 96%", "motion": "stretches O–H symmetrically"}, {"frequency_cm-1": 3543, "symmetry": "B1 (∥ a)", "relative_intensity": 100, "raman_active": true, "kinetic_energy": "H 92%", "motion": "stretches O–H antisymmetrically"}, {"frequency_cm-1": 3545, "symmetry": "A2", "relative_intensity": null, "raman_active": true, "kinetic_energy": "H 92%", "motion": "stretches O–H antisymmetrically"}]}, "ground_state": {"method": "r²SCAN+U", "program": "dft", "energy_above_hull_meV_per_atom": 0, "magnetic_order": "antiferromagnetic"}, "notes_on_the_results": {"notes": ["The Born charges, as means over directions and each element's atoms, are 1.23 for K, 2.00 for Ni, 0.60 for H, 3.35 for P and −1.56 for O. A line's dipole needn't follow from the mean Born charges, since their principal values run from 0.34 to 0.90 for H and from −2.62 to −0.87 for O.", "In this method a strain lowers the structure's energy, so it is mechanically unstable, and these values are for it undistorted."]}, "run_times": {"this_property": ["r²SCAN+U finite-difference Γ-point phonons with their ground state (40 atoms, 24 k-points, spin-polarised): 14 min on 16 vCPUs (AMD EPYC).", "r²SCAN+U single point with Berry-phase polarisation, 61 runs (40 atoms, 45 k-points, spin-polarised): 17 to 52 s each on 16 vCPUs (AMD EPYC), summing to 39 min.", "HSE06 single point (40 atoms, 9 k-points, spin-polarised): 47 s on 16 vCPUs (AMD EPYC).", "HSE06 DFPT permittivity and Born charges with their ground state (40 atoms, 9 k-points, further k-points of its own for the field's response, spin-polarised): 3.0 min on 32 vCPUs (AMD EPYC).", "Together these used 16 vCPU-hours."]}}